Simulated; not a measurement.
{"formula": "Y3Pt2", "space_group": "P4/mbm", "property": "orbital make-up of the electronic states", "method": {"name": "r²SCAN, with Löwdin's projections of the states", "program": "our DFT code", "known_error": "In our tests on 61 crystals, our DFT code and VASP agreed within 0.05 eV on a centre and 1 point on a share nine times in ten, but another choice of orbitals often changes a share by 10 to 60% of itself, and typically moves a centre by 0.1 eV, or by 0.3 for an early metal's d and 0.7 for a metal's p."}, "notes": ["Our DFT code projects the states on free atoms' orbitals, made orthogonal by Löwdin's method, and our own script averages over energy, so counts and shares are approximate.", "A shell's centre is the mean energy of the middle 80% of its filled states, over all its element's atoms, and its marks are the means around their 10% and 90% points. Its count includes its share of the bonds, so a formally empty shell has one too.", "Energies are from the Fermi level, and states are counted down to −12 eV, or −17 for Y 4d. A shell may have gaps between its marks, so its centre is a mean and needn't be a level. Weight in a distant band can pull a mark far out, and the centre too.", "Densities of states are of both spins, and are converged to about 5%, except beside narrow peaks and in dips. Those at the Fermi level are averaged over about 0.1 eV, so beside a steep edge they take in its tail.", "The rest of the states lies in shells that aren't named, such as most elements' outer s, or in no orbital, as between the atoms. Most metals' empty p shells aren't projected on, so their neighbours' counts and shares take in part of that weight.", "The d shell of Y is wide enough to take in part of the neighbours' states, so its weight in the filled states and at the Fermi level can be too high.", "These states are calculated without spin–orbit coupling, which would split Pt 5d."], "values": {"filled_shells": {"Y 4d": {"electrons_per_atom": 2.0, "centre_eV": -2.45, "lower_mark_eV": -4.6, "upper_mark_eV": -0.3}, "Pt 5d": {"electrons_per_atom": 9.0, "centre_eV": -3.62, "lower_mark_eV": -4.4, "upper_mark_eV": -2.6}}, "states_at_the_fermi_level_per_eV_per_atom": 0.54, "mean_states_per_eV_per_atom_in_ranges_from_the_fermi_level": {"−1.5 to 0 eV": 0.49, "−0.3 to 0 eV": 0.64, "0 to 0.3 eV": 0.85, "0 to 1.5 eV": 1.06}, "shares_at_the_fermi_level_percent": {"Y 4d": 69, "Pt 5d": 8, "the rest": 23}, "states_at_the_fermi_level_per_eV_per_atom_of_its_element": {"Y 4d": 0.62, "Pt 5d": 0.11}}, "structure": {"cell": {"a": 7.678, "c": 4.029}, "sites": [["Y", "2a", 0, 0, 0], ["Y", "4h", 0.1602, 0.6602, 0.5], ["Pt", "4g", 0.3609, 0.8609, 0]], "relaxed_in": "r²SCAN", "starting_structure": "a calculated one from the Open Quantum Materials Database"}, "ground_state": {"method": "r²SCAN", "program": "our DFT code", "energy_above_hull_meV_per_atom": 31, "magnetic_order": "none"}, "notes_on_the_results": {"notes": ["Within 1.5 eV of the Fermi level the density of states, per eV and atom and averaged over about 0.1 eV, is highest (1.81) at +0.50 eV. It stays above half of that from +0.18 to +0.93 eV. Within 1.5 eV of the Fermi level it is lowest (0.21) at −1.10 eV.", "The remaining notes are on the crystal's structure and ground state.", "Another structure of this formula, one built by analogy with a form of Y₃Pd₂, in space group R-3, lies 21 meV per atom below the crystal."]}, "run_times": {"this_property": ["Our DFT code, r²SCAN single point with density of states (10 atoms, 225 k-points, 1,296-point k-mesh for the density of states): 29 s on 16 vCPUs (Intel Xeon)."]}}